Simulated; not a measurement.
{"material": "amorphous SiO₂/largely crystalline HfO₂ with an oxide layer of 75% Ti and 25% Ga", "family": "dipole layers between amorphous silica and largely crystalline hafnia", "design": {"dopant": "Ga", "codopant": "Ti", "share": 75}, "added_cations_1e14_per_cm2": {"Ga": 1.81, "Ti": 5.44}, "method": "Learned potentials made this structure. NEP89 quenched the two films, and PET-MAD relaxed them, and then, with every mass set to 25 u, melted the middle of the stack at 5000 K, held it at 3200 K for 4.5 ps, cooled it to 1400 K in 9 ps and then to 100 K, and relaxed it. r²SCAN at 500 eV (PAW, Γ point, dipole correction) then relaxed it for up to 12 steps, towards 0.12 eV/Å. Atoms tagged 0 stayed where the potentials put them, and those tagged 2 moved as one body. The undoped stacks' and crystalline oxides' values were calculated beforehand in the DFT code, with the same PAW files. A threshold shift is the vacuum step of a blank, which is the same stack with a layer of HfO₂, less this stack's.", "check_against_measurements": "This method missed its check: for six elements, differences between mean shifts were 0.32 V off, where 0.25 was allowed and predicting no change gives 0.44. That supports a large change's direction, and not its size. The other quantities are unchecked. No measured shift was compared for Ga. Measured with Ti alone, in other stacks: about +0.25 V for 1 nm of its oxide (Maeng et al., Applied Physics Letters 96, 082905, 2010).", "limits": "There is no silicon channel, gate metal or fixed charge, and the layer was put at the interface by hand. The potentials have no explicit long-range electrostatics. PET-MAD's energies favour large dipoles more than r²SCAN's do, so it probably exaggerates differences between layers. The slab's free faces can set its gap. The melt's height is fixed by an assumed volume for each oxide, which the added thickness mostly repeats.", "note": "This is one small glass. Its step scatters from glass to glass by 0.6 to 1.2 V, depending on the layer, so only the mean of many is a prediction. A state's shares are as the DFT code divides it among the atoms, and another division would give other shares.", "zero_of_the_shifts": "The blank only adds HfO₂ to HfO₂, which should shift nothing, yet its vacuum step lies 0.26 ± 0.05 V from that of the stack with no layer, for an unknown cause. So the zero of these shifts is unsure by about that much, and those from the blank were mostly more negative than the measured ones.", "threshold_shift_of_all_cells_V": {"mean": 0.003, "standard_error": 0.065, "cells": 126, "mean_from_the_stack_with_no_layer": 0.259}, "r2SCAN": {"vacuum_step_hafnia_less_silica_eV": -2.879, "slab_gap_eV": 2.777, "highest_filled_state_shares": {"Si": 0.03, "O": 0.95, "Hf": 0.0, "Ga": 0.01, "Ti": 0.0}, "lowest_empty_state_shares": {"Si": 0.0, "O": 0.17, "Hf": 0.02, "Ga": 0.0, "Ti": 0.81}, "threshold_shift_V": 1.279, "largest_force_left_eV_per_angstrom": 0.41, "dopants": {"Ga": {"effective_coordination_number": 3.75, "oxygen_bond_angstrom": 1.845, "share_of_its_oxygens_on_Si": 0.62, "share_of_its_oxygens_on_Hf": 0.38}, "Ti": {"effective_coordination_number": 4.06, "oxygen_bond_angstrom": 1.857, "share_of_its_oxygens_on_Si": 0.33, "share_of_its_oxygens_on_Hf": 0.48}}, "Si_O_Si_bridges": 42, "oxygens_on_one_Si": 12, "O_O_bonds": 0}, "structure_from_the_learned_potentials": {"cell_angstrom": [10.5, 10.5, 29.0], "elements": "Si Si Si Si O Si O O O O O O O O Si O Si O O O O Si Si O Si O Si Si O Si O Si O O Si O O Si Si O Si O O O Si O Si O O O O O O O O Si O O O Si O O O O O O Si O O O Si O O O O Hf Hf Hf O O Hf O Hf O Hf O O Hf O O Hf Hf O O Hf Hf O O Hf Hf O O O O Hf O O Hf O Hf O O Hf O O O O O O O Hf O O O O Hf Hf O O O O O Hf Hf O O O O O O O O Hf Hf O O Ga O Ti O O O Ti O O O O Ti Ti Ti Ti Ga O O O O O", "tags": "10110101010010101001100110010000001010010001110011011111001011010101111012222222211112211112212111111122111221212121221211121121221112221212222211111111111111111111111", "positions_angstrom": [[4.067, 0.351, 13.794], [0.029, 0.477, 6.416], [5.399, 1.147, 11.235], [1.378, 1.026, 10.07], [0.359, 4.674, 5.777], [8.539, 3.132, 11.795], [9.82, 3.483, 7.799], [6.758, 5.224, 14.773], [0.684, 6.24, 7.986], [4.52, 1.341, 12.585], [0.181, 1.954, 5.764], [3.672, 9.9, 8.068], [9.954, 7.567, 10.42], [10.15, 7.222, 5.788], [4.675, 3.787, 9.738], [7.643, 7.976, 5.866], [10.27, 6.256, 9.409], [6.54, 6.491, 7.664], [8.519, 3.264, 5.496], [4.848, 0.068, 10.175], [1.079, 8.702, 12.209], [5.299, 6.483, 8.675], [2.772, 0.63, 7.466], [5.99, 3.269, 17.883], [10.069, 8.171, 11.978], [7.267, 3.893, 7.718], [9.726, 9.904, 8.937], [3.31, 4.351, 14.449], [4.418, 3.445, 8.167], [9.18, 8.419, 6.292], [9.658, 9.838, 5.616], [4.358, 3.107, 6.597], [4.987, 6.878, 5.585], [2.139, 1.494, 8.695], [8.291, 0.147, 11.421], [1.559, 10.446, 6.624], [3.077, 5.955, 14.629], [0.732, 6.16, 6.356], [6.57, 6.749, 6.075], [5.21, 8.003, 9.274], [3.713, 6.039, 6.248], [9.44, 8.628, 7.911], [3.912, 6.239, 7.852], [5.52, 2.574, 10.453], [4.214, 9.266, 9.481], [3.542, 3.594, 15.897], [8.556, 4.02, 8.673], [9.779, 0.637, 7.86], [3.388, 9.545, 13.109], [6.398, 2.623, 15.026], [2.232, 6.563, 5.855], [0.627, 2.371, 10.501], [5.428, 5.259, 9.752], [7.184, 3.543, 12.654], [8.363, 3.403, 10.176], [6.262, 3.903, 13.976], [7.074, 5.351, 5.425], [8.817, 5.601, 8.996], [8.934, 1.552, 11.877], [9.993, 3.36, 6.187], [0.64, 5.378, 10.432], [2.235, 0.517, 11.341], [3.708, 4.437, 5.9], [0.58, 10.115, 9.77], [3.584, 1.677, 6.508], [9.012, 9.408, 12.167], [7.146, 3.866, 6.093], [3.288, 3.908, 10.532], [3.081, 8.702, 10.51], [8.444, 10.246, 9.85], [2.427, 9.454, 11.797], [5.812, 2.971, 5.863], [2.268, 5.504, 17.78], [0.732, 6.557, 23.522], [7.735, 6.557, 23.515], [4.235, 10.438, 22.045], [5.984, 2.603, 23.145], [7.734, 10.44, 22.046], [5.984, 4.073, 21.752], [9.486, 6.602, 21.56], [9.483, 2.602, 23.152], [7.595, 0.262, 19.845], [4.223, 9.368, 17.952], [4.226, 2.768, 19.657], [0.784, 9.43, 18.255], [5.986, 6.601, 21.559], [9.485, 4.074, 21.761], [4.162, 4.263, 17.854], [2.405, 8.177, 17.886], [4.288, 5.474, 19.663], [8.04, 9.006, 17.53], [7.735, 5.188, 22.042], [7.73, 3.75, 23.572], [0.73, 2.997, 16.238], [0.735, 5.19, 22.048], [7.774, 4.172, 18.376], [4.232, 0.194, 19.837], [9.832, 8.04, 17.691], [0.728, 4.108, 18.103], [2.56, 1.579, 19.512], [9.496, 0.019, 18.037], [0.768, 7.981, 19.748], [2.481, 1.354, 21.562], [2.483, 9.326, 21.761], [9.295, 1.444, 19.489], [0.802, 0.164, 19.889], [7.94, 7.607, 15.951], [0.732, 10.44, 22.048], [5.986, 1.35, 21.562], [6.086, 6.984, 19.397], [2.48, 6.605, 21.564], [9.542, 5.255, 18.017], [4.234, 5.189, 22.044], [7.769, 5.468, 19.979], [4.236, 6.555, 23.518], [5.46, 0.652, 17.532], [9.483, 9.325, 21.756], [4.235, 3.748, 23.57], [0.69, 0.488, 16.187], [5.985, 9.323, 21.755], [5.898, 1.636, 19.416], [7.686, 2.761, 19.804], [7.919, 7.98, 19.398], [0.734, 1.308, 23.523], [0.974, 7.45, 15.588], [9.601, 6.783, 19.428], [2.484, 2.602, 23.148], [0.596, 2.655, 19.475], [7.733, 8.999, 23.573], [0.731, 9.0, 23.573], [0.813, 5.405, 19.895], [3.89, 8.575, 16.02], [2.517, 6.784, 19.439], [2.483, 7.853, 23.149], [4.235, 8.997, 23.572], [0.734, 3.75, 23.575], [6.746, 5.841, 17.818], [7.734, 1.308, 23.522], [4.275, 8.0, 19.523], [4.233, 1.306, 23.517], [2.484, 4.075, 21.759], [9.484, 1.354, 21.566], [5.985, 7.851, 23.145], [9.483, 7.852, 23.145], [2.55, 0.344, 17.808], [9.468, 2.218, 14.643], [6.372, 6.419, 16.09], [9.088, 2.63, 17.674], [9.637, 1.468, 16.221], [7.921, 0.295, 16.154], [9.73, 7.242, 13.274], [6.071, 8.493, 17.814], [9.836, 6.977, 15.089], [4.555, 6.097, 16.765], [1.893, 3.772, 13.812], [9.775, 3.901, 12.546], [6.74, 0.4, 11.753], [2.172, 1.727, 16.299], [6.264, 1.035, 15.843], [2.902, 7.099, 16.063], [0.057, 3.72, 14.198], [1.54, 3.893, 10.484], [4.678, 4.079, 13.579], [3.072, 1.086, 14.863], [9.968, 5.177, 15.1], [2.545, 2.886, 17.92], [5.406, 10.497, 14.671]]}, "structure_after_r2SCAN": {"cell_angstrom": [10.5, 10.5, 29.0], "elements": "Si Si Si Si O Si O O O O O O O O Si O Si O O O O Si Si O Si O Si Si O Si O Si O O Si O O Si Si O Si O O O Si O Si O O O O O O O O Si O O O Si O O O O O O Si O O O Si O O O O Hf Hf Hf O O Hf O Hf O Hf O O Hf O O Hf Hf O O Hf Hf O O Hf Hf O O O O Hf O O Hf O Hf O O Hf O O O O O O O Hf O O O O Hf Hf O O O O O Hf Hf O O O O O O O O Hf Hf O O Ga O Ti O O O Ti O O O O Ti Ti Ti Ti Ga O O O O O", "tags": "10110101010010101001100110010000001010010001110011011111001011010101111012222222211112211112212111111122111221212121221211121121221112221212222211111111111111111111111", "positions_angstrom": [[4.246, 0.112, 13.469], [0.029, 0.477, 6.416], [5.487, 1.124, 11.077], [1.395, 1.086, 10.088], [0.359, 4.674, 5.777], [8.68, 2.968, 11.64], [9.82, 3.483, 7.799], [6.829, 4.954, 14.475], [0.684, 6.24, 7.986], [4.566, 1.268, 12.403], [0.181, 1.954, 5.764], [3.672, 9.9, 8.068], [9.99, 7.528, 10.375], [10.15, 7.222, 5.788], [4.698, 3.796, 9.718], [7.643, 7.976, 5.866], [10.32, 6.177, 9.408], [6.54, 6.491, 7.664], [8.519, 3.264, 5.496], [4.921, -0.044, 10.148], [1.085, 8.647, 12.186], [5.299, 6.483, 8.675], [2.772, 0.63, 7.466], [6.041, 2.707, 17.389], [10.085, 8.11, 11.904], [7.267, 3.893, 7.718], [9.726, 9.904, 8.937], [3.419, 4.36, 13.763], [4.418, 3.445, 8.167], [9.18, 8.419, 6.292], [9.658, 9.838, 5.616], [4.358, 3.107, 6.597], [4.987, 6.878, 5.585], [2.139, 1.494, 8.695], [8.342, 0.061, 11.372], [1.559, 10.446, 6.624], [3.172, 5.96, 13.957], [0.732, 6.16, 6.356], [6.57, 6.749, 6.075], [5.24, 7.984, 9.288], [3.713, 6.039, 6.248], [9.44, 8.628, 7.911], [3.912, 6.239, 7.852], [5.586, 2.537, 10.313], [4.217, 9.217, 9.422], [3.673, 3.674, 15.222], [8.556, 4.02, 8.673], [9.779, 0.637, 7.86], [3.505, 9.333, 12.846], [6.289, 2.39, 14.638], [2.232, 6.563, 5.855], [0.752, 2.434, 10.622], [5.468, 5.258, 9.74], [7.302, 3.324, 12.42], [8.431, 3.256, 10.079], [6.3, 3.698, 13.618], [7.074, 5.351, 5.425], [8.817, 5.601, 8.996], [9.125, 1.411, 11.78], [9.993, 3.36, 6.187], [0.69, 5.317, 10.431], [2.269, 0.459, 11.312], [3.708, 4.437, 5.9], [0.523, 10.191, 9.834], [3.584, 1.677, 6.508], [9.008, 9.315, 12.162], [7.146, 3.866, 6.093], [3.367, 3.919, 10.572], [2.99, 8.636, 10.326], [8.404, 10.142, 9.817], [2.405, 9.37, 11.636], [5.812, 2.971, 5.863], [2.421, 4.999, 17.308], [0.872, 5.937, 22.962], [7.875, 5.936, 22.955], [4.375, 9.818, 21.484], [6.124, 1.982, 22.585], [7.874, 9.82, 21.486], [6.124, 3.453, 21.192], [9.626, 5.981, 20.999], [9.623, 1.982, 22.591], [7.788, -0.384, 19.143], [4.359, 8.911, 17.541], [4.357, 2.149, 19.384], [0.927, 8.84, 17.702], [6.125, 5.98, 20.999], [9.625, 3.453, 21.201], [4.374, 4.061, 17.063], [2.626, 7.69, 17.399], [4.433, 4.948, 19.099], [8.108, 8.66, 17.299], [7.875, 4.567, 21.482], [7.87, 3.13, 23.012], [1.017, 2.747, 15.654], [0.875, 4.569, 21.487], [7.851, 3.619, 17.825], [4.331, -0.381, 19.294], [9.865, 7.534, 17.173], [0.911, 3.637, 17.555], [2.704, 1.105, 18.973], [9.733, -0.452, 17.418], [0.889, 7.399, 19.166], [2.621, 0.733, 21.002], [2.623, 8.706, 21.201], [9.493, 0.902, 18.917], [0.894, -0.422, 19.357], [7.954, 7.354, 15.628], [0.872, 9.82, 21.488], [6.126, 0.73, 21.002], [6.132, 6.429, 18.916], [2.62, 5.984, 21.004], [9.64, 4.711, 17.495], [4.374, 4.568, 21.483], [7.887, 4.875, 19.412], [4.376, 5.934, 22.957], [5.557, 0.148, 17.082], [9.623, 8.704, 21.196], [4.375, 3.127, 23.01], [0.73, 0.199, 15.444], [6.125, 8.702, 21.195], [5.979, 1.158, 18.898], [7.832, 2.174, 19.233], [8.022, 7.378, 18.93], [0.874, 0.687, 22.962], [1.108, 7.555, 15.292], [9.709, 6.195, 18.897], [2.624, 1.982, 22.588], [0.797, 2.1, 18.863], [7.873, 8.378, 23.012], [0.871, 8.38, 23.013], [0.922, 4.84, 19.361], [3.992, 8.514, 15.505], [2.676, 6.252, 18.919], [2.623, 7.232, 22.589], [4.375, 8.377, 23.011], [0.874, 3.13, 23.015], [6.585, 5.212, 17.297], [7.874, 0.687, 22.961], [4.382, 7.471, 19.119], [4.373, 0.685, 22.956], [2.624, 3.454, 21.198], [9.624, 0.733, 21.005], [6.124, 7.23, 22.585], [9.623, 7.231, 22.585], [2.543, -0.153, 17.292], [9.417, 2.233, 14.354], [6.441, 6.237, 15.677], [9.274, 2.152, 17.166], [9.61, 1.064, 15.642], [7.978, 0.034, 15.701], [9.759, 7.132, 13.185], [6.157, 8.001, 17.416], [9.959, 6.874, 14.955], [4.587, 6.029, 16.218], [1.988, 3.808, 13.046], [9.829, 3.872, 12.393], [6.826, 0.452, 11.696], [2.2, 1.235, 15.862], [6.31, 0.774, 15.44], [3.023, 7.069, 15.424], [0.189, 3.618, 13.954], [1.658, 3.942, 11.034], [4.824, 4.041, 13.006], [3.368, 0.862, 14.621], [10.321, 5.093, 14.922], [2.854, 2.425, 17.347], [5.622, 10.18, 14.233]]}, "run_times": ["melt and quench of 2 cells with the learned potential PET-MAD, 64 runs (167 atoms): 2,525 to 5,817 s each on 4 vCPUs (AMD EPYC, Intel Xeon).", "r²SCAN relaxation, 128 runs (167 atoms): 104 to 1,191 s each on 16 vCPUs (AMD EPYC, Intel Xeon).", "HSE06 single point, 4 runs (167 atoms): 773 to 1,158 s each on 16 vCPUs (Intel Xeon)."]}